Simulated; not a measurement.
{"formula": "CaRh6In5", "space_group": "Cmmm", "property": "Bader charges", "method": {"name": "r²SCAN, with Bader's analysis of the density", "program": "our DFT code", "known_error": "In our tests on over 100 crystals, our DFT code's and VASP's mean charges of an element differed by 0.01 e in the median, and by about 0.3 e at most, in perchlorates, where our DFT code's match a calculation with all the electrons."}, "notes": ["Sites are numbered by element in the order of the structure's list, and are given only where an element's atoms differ by 0.05 e or more.", "A Bader charge is not an oxidation state: in a salt it's usually smaller, and in an alloy it also counts how the atoms share the space.", "Our own script averages the atoms' charges, and gives any maximum of the density on a bond between two like atoms of a non-metal or metalloid to those atoms.", "Electrons between the atoms, as in an electride, count as an atom's unless the density has a maximum there."], "values": {"mean_charges_e": {"Ca": 1.28, "Rh": -0.73, "In": 0.62}, "charges_of_unlike_sites_e": {"Rh1": -0.77, "Rh2": -0.7, "In1": 0.6, "In2": 0.55, "In3": 0.7}, "mean_basin_volumes_Å3": {"Ca": 11.2, "Rh": 18.9, "In": 15.5}}, "structure": {"cell": {"a": 4.558, "b": 13.684, "c": 6.466}, "sites": [["Ca", "2a", 0, 0, 0], ["Rh", "4l", 0, 0.5, 0.2639], ["Rh", "8n", 0, 0.172, 0.2551], ["In", "2d", 0, 0, 0.5], ["In", "4i", 0, 0.3364, 0], ["In", "4j", 0, 0.3345, 0.5]], "relaxed_in": "r²SCAN", "starting_structure": "a calculated one from the Alexandria database"}, "ground_state": {"method": "r²SCAN", "program": "our DFT code", "energy_above_hull_meV_per_atom": 0, "magnetic_order": "none"}, "run_times": {"this_property": ["Our DFT code, r²SCAN single point with Bader charges (12 atoms, 432 k-points): 46 s on 4 vCPUs (AMD EPYC)."]}}